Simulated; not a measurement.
{"material": "amorphous Ge₀.₆Mg₀.₄O₁.₆ on 4H-SiC", "family": "amorphous insulators on GaN and silicon carbide", "design": {"channel": "4H-SiC", "host": "Ge", "guest": "Mg", "share": 0.4, "nitrogen": 0}, "what": "one periodic stack of amorphous Ge₀.₆Mg₀.₄O₁.₆ and 4H-SiC(0001), with two interfaces", "formula": "Mg17C120Ge26H24O81Si120", "method": "Quenched from the melt with the learned potential PET-MAD, and partly relaxed in r²SCAN with the channel's inner planes held. The barriers use this stack's line-up, HSE06 edges for the channel, and dielectric-dependent PBE0 edges for the vibrating glass. The channel is two mirrored halves, whose backs are capped with hydrogen and face each other across a gap.", "check_against_measurements": {"summary": "Barriers for holes were compared with 18 photoemission values from three groups, mostly of simple oxides on GaN. A change of insulator within one group's values was 0.63 eV off, against 1.03 eV for predicting no change, but among the metal oxides alone it was hardly better than predicting no change. Barriers for electrons failed the same check (1.6 eV off, no better than no change), and oxynitrides, the interface's own dipole and the other properties are unchecked.", "properties": {"barrier for holes": {"bar": "missed, with an error in a change of 0.63 eV, where 0.5 was allowed and predicting no change gives 1.03", "least_change_taken_as_resolved": "0.65 eV"}}, "failed": {"barrier for electrons": "an error in a change of 1.63 eV, against a bar of 0.50 and 1.60 for predicting no change"}}, "known_limit": "Against 12 measured cases on GaN and SiC, ten of this method's conduction edges were within about 0.8 eV, as often high as low. MgO's was about 3 eV too low, and that of an oxide of Al and Ti 1.5 eV too high. So a change in the barrier for electrons between insulators was no better than predicting none.", "caveats": ["By our own rule, a cell is partly crystallised if its cations' strongest Bragg peak is over half a perfect crystal's. Glassy ones have 0.15 to 0.4 of it, and some lie between.", "The hybrid's gaps of these glasses can miss those of real films by about 2 eV either way. Silica's is 9.9 eV against a measured 8.9 (Afanas'ev and Stesmans, 2000), and MgO's barriers on GaN are 2.3 eV for holes and 0.1 for electrons, against a measured 1.2 and 2.8 (Supardan and colleagues, 2019)."], "quench_ps": 14.4, "partly_crystallised": false, "strongest_bragg_peak_of_the_cations": 0.28, "barriers_ev": {"electrons": 0.579, "holes": 2.386}, "r2scan_gap_at_one_k_point_ev": 2.621, "largest_force_left_ev_angstrom": 0.111, "structure_from_learned_potential": {"lattice_angstrom": [[9.228, 5.328, 0.0], [-9.228, 5.328, 0.0], [0.0, 0.0, 44.955]], "sites_fractional": [["Si", 0.0043, 0.5067, 0.6087], ["Si", 0.1648, 0.8344, 0.61], ["Si", 0.0009, 0.0111, 0.6096], ["Si", 0.1632, 0.337, 0.6097], ["Si", 0.3309, 0.6685, 0.6102], ["Si", 0.3338, 0.1709, 0.6115], ["Si", 0.5041, 0.5069, 0.6107], ["Si", 0.6638, 0.8409, 0.6096], ["Si", 0.5013, 0.007, 0.6098], ["Si", 0.6695, 0.3465, 0.6106], ["Si", 0.8349, 0.6788, 0.6072], ["Si", 0.8324, 0.1729, 0.6083], ["C", 0.1684, 0.6713, 0.5948], ["C", 0.3328, 0.0034, 0.5968], ["C", 0.1687, 0.1731, 0.5962], ["C", 0.3339, 0.5024, 0.5968], ["C", 0.4972, 0.8374, 0.596], ["C", 0.5005, 0.3385, 0.5965], ["C", 0.6653, 0.6739, 0.5951], ["C", 0.832, 0.0051, 0.5953], ["C", 0.6672, 0.176, 0.5961], ["C", 0.8364, 0.5088, 0.596], ["C", 0.0028, 0.8436, 0.5956], ["C", 0.9988, 0.3372, 0.5948], ["Si", 0.1674, 0.6677, 0.5534], ["Si", 0.3332, 0.0004, 0.5542], ["Si", 0.1674, 0.1679, 0.5539], ["Si", 0.3336, 0.5, 0.5541], ["Si", 0.499, 0.8337, 0.5538], ["Si", 0.4998, 0.334, 0.5542], ["Si", 0.6658, 0.6678, 0.5534], ["Si", 0.833, 0.0005, 0.5534], ["Si", 0.6666, 0.1686, 0.5537], ["Si", 0.8336, 0.501, 0.5536], ["Si", 0.0008, 0.8355, 0.5535], ["Si", 0.9998, 0.3338, 0.5532], ["C", 0.1667, 0.5, 0.5397], ["C", 0.3333, 0.8333, 0.5397], ["C", 0.1667, 1.0, 0.5397], ["C", 0.3333, 0.3333, 0.5397], ["C", 0.5, 0.6667, 0.5397], ["C", 0.5, 0.1667, 0.5397], ["C", 0.6667, 0.5, 0.5397], ["C", 0.8333, 0.8333, 0.5397], ["C", 0.6667, 1.0, 0.5397], ["C", 0.8333, 0.3333, 0.5397], ["C", 0.0, 0.6667, 0.5397], ["C", 0.0, 0.1667, 0.5397], ["Si", 0.1667, 0.5, 0.4976], ["Si", 0.3333, 0.8333, 0.4976], ["Si", 0.1667, 1.0, 0.4976], ["Si", 0.3333, 0.3333, 0.4976], ["Si", 0.5, 0.6667, 0.4976], ["Si", 0.5, 0.1667, 0.4976], ["Si", 0.6667, 0.5, 0.4976], ["Si", 0.8333, 0.8333, 0.4976], ["Si", 0.6667, 1.0, 0.4976], ["Si", 0.8333, 0.3333, 0.4976], ["Si", 0.0, 0.6667, 0.4976], ["Si", 0.0, 0.1667, 0.4976], ["C", 0.1667, 0.6667, 0.4836], ["C", 0.3333, 0.0, 0.4836], ["C", 0.1667, 0.1667, 0.4836], ["C", 0.3333, 0.5, 0.4836], ["C", 0.5, 0.8333, 0.4836], ["C", 0.5, 0.3333, 0.4836], ["C", 0.6667, 0.6667, 0.4836], ["C", 0.8333, 0.0, 0.4836], ["C", 0.6667, 0.1667, 0.4836], ["C", 0.8333, 0.5, 0.4836], ["C", 0.0, 0.8333, 0.4836], ["C", 0.0, 0.3333, 0.4836], ["Si", 0.1667, 0.6667, 0.4416], ["Si", 0.3333, 0.0, 0.4416], ["Si", 0.1667, 0.1667, 0.4416], ["Si", 0.3333, 0.5, 0.4416], ["Si", 0.5, 0.8333, 0.4416], ["Si", 0.5, 0.3333, 0.4416], ["Si", 0.6667, 0.6667, 0.4416], ["Si", 0.8333, 0.0, 0.4416], ["Si", 0.6667, 0.1667, 0.4416], ["Si", 0.8333, 0.5, 0.4416], ["Si", 0.0, 0.8333, 0.4416], ["Si", 0.0, 0.3333, 0.4416], ["C", 1.0, 0.5, 0.4277], ["C", 0.1667, 0.8333, 0.4277], ["C", 0.0, 0.0, 0.4277], ["C", 0.1667, 0.3333, 0.4277], ["C", 0.3333, 0.6667, 0.4277], ["C", 0.3333, 0.1667, 0.4277], ["C", 0.5, 0.5, 0.4277], ["C", 0.6667, 0.8333, 0.4277], ["C", 0.5, 1.0, 0.4277], ["C", 0.6667, 0.3333, 0.4277], ["C", 0.8333, 0.6667, 0.4277], ["C", 0.8333, 0.1667, 0.4277], ["Si", 1.0, 0.5, 0.3856], ["Si", 0.1667, 0.8333, 0.3856], ["Si", 0.0, 0.0, 0.3856], ["Si", 0.1667, 0.3333, 0.3856], ["Si", 0.3333, 0.6667, 0.3856], ["Si", 0.3333, 0.1667, 0.3856], ["Si", 0.5, 0.5, 0.3856], ["Si", 0.6667, 0.8333, 0.3856], ["Si", 0.5, 1.0, 0.3856], ["Si", 0.6667, 0.3333, 0.3856], ["Si", 0.8333, 0.6667, 0.3856], ["Si", 0.8333, 0.1667, 0.3856], ["C", 0.1667, 0.6667, 0.3715], ["C", 0.3333, 0.0, 0.3715], ["C", 0.1667, 0.1667, 0.3715], ["C", 0.3333, 0.5, 0.3715], ["C", 0.5, 0.8333, 0.3715], ["C", 0.5, 0.3333, 0.3715], ["C", 0.6667, 0.6667, 0.3715], ["C", 0.8333, 0.0, 0.3715], ["C", 0.6667, 0.1667, 0.3715], ["C", 0.8333, 0.5, 0.3715], ["C", 0.0, 0.8333, 0.3715], ["C", 0.0, 0.3333, 0.3715], ["H", 0.1667, 0.6667, 0.3477], ["H", 0.3333, 0.0, 0.3477], ["H", 0.1667, 0.1667, 0.3477], ["H", 0.3333, 0.5, 0.3477], ["H", 0.5, 0.8333, 0.3477], ["H", 0.5, 0.3333, 0.3477], ["H", 0.6667, 0.6667, 0.3477], ["H", 0.8333, 0.0, 0.3477], ["H", 0.6667, 0.1667, 0.3477], ["H", 0.8333, 0.5, 0.3477], ["H", 0.0, 0.8333, 0.3477], ["H", 0.0, 0.3333, 0.3477], ["Si", 0.0003, 0.5007, 0.9995], ["Si", 0.1653, 0.8361, 0.0003], ["Si", 0.9971, 0.9949, 0.9998], ["Si", 0.1656, 0.3319, 0.0018], ["Si", 0.3413, 0.6655, 0.9989], ["Si", 0.3362, 0.1735, 0.9995], ["Si", 0.5064, 0.5021, 0.0028], ["Si", 0.6689, 0.8314, 0.0004], ["Si", 0.4954, 0.9931, 0.9984], ["Si", 0.6715, 0.3328, 0.0008], ["Si", 0.8348, 0.6685, 0.0022], ["Si", 0.8328, 0.168, 0.9996], ["C", 0.1709, 0.6675, 0.0118], ["C", 0.3346, 0.0033, 0.0129], ["C", 0.1651, 0.1638, 0.0138], ["C", 0.3348, 0.4982, 0.0144], ["C", 0.5022, 0.8326, 0.0138], ["C", 0.5046, 0.3339, 0.0145], ["C", 0.6691, 0.6687, 0.016], ["C", 0.8336, 0.0014, 0.0132], ["C", 0.6642, 0.162, 0.013], ["C", 0.8358, 0.5009, 0.0147], ["C", 0.0002, 0.8339, 0.0153], ["C", 0.9992, 0.3339, 0.014], ["Si", 0.1675, 0.6667, 0.0552], ["Si", 0.3338, 0.001, 0.0555], ["Si", 0.1662, 0.1655, 0.056], ["Si", 0.3334, 0.5001, 0.0563], ["Si", 0.5004, 0.8334, 0.0558], ["Si", 0.5009, 0.3331, 0.0564], ["Si", 0.667, 0.6673, 0.057], ["Si", 0.8332, 0.0004, 0.0558], ["Si", 0.6658, 0.1652, 0.0557], ["Si", 0.8339, 0.5002, 0.0563], ["Si", 0.0002, 0.8338, 0.0566], ["Si", 0.9995, 0.3334, 0.0561], ["C", 0.1667, 0.5, 0.0699], ["C", 0.3333, 0.8333, 0.0699], ["C", 0.1667, 1.0, 0.0699], ["C", 0.3333, 0.3333, 0.0699], ["C", 0.5, 0.6667, 0.0699], ["C", 0.5, 0.1667, 0.0699], ["C", 0.6667, 0.5, 0.0699], ["C", 0.8333, 0.8333, 0.0699], ["C", 0.6667, 1.0, 0.0699], ["C", 0.8333, 0.3333, 0.0699], ["C", 0.0, 0.6667, 0.0699], ["C", 0.0, 0.1667, 0.0699], ["Si", 0.1667, 0.5, 0.112], ["Si", 0.3333, 0.8333, 0.112], ["Si", 0.1667, 1.0, 0.112], ["Si", 0.3333, 0.3333, 0.112], ["Si", 0.5, 0.6667, 0.112], ["Si", 0.5, 0.1667, 0.112], ["Si", 0.6667, 0.5, 0.112], ["Si", 0.8333, 0.8333, 0.112], ["Si", 0.6667, 1.0, 0.112], ["Si", 0.8333, 0.3333, 0.112], ["Si", 0.0, 0.6667, 0.112], ["Si", 0.0, 0.1667, 0.112], ["C", 0.1667, 0.6667, 0.126], ["C", 0.3333, 0.0, 0.126], ["C", 0.1667, 0.1667, 0.126], ["C", 0.3333, 0.5, 0.126], ["C", 0.5, 0.8333, 0.126], ["C", 0.5, 0.3333, 0.126], ["C", 0.6667, 0.6667, 0.126], ["C", 0.8333, 0.0, 0.126], ["C", 0.6667, 0.1667, 0.126], ["C", 0.8333, 0.5, 0.126], ["C", 0.0, 0.8333, 0.126], ["C", 0.0, 0.3333, 0.126], ["Si", 0.1667, 0.6667, 0.168], ["Si", 0.3333, 0.0, 0.168], ["Si", 0.1667, 0.1667, 0.168], ["Si", 0.3333, 0.5, 0.168], ["Si", 0.5, 0.8333, 0.168], ["Si", 0.5, 0.3333, 0.168], ["Si", 0.6667, 0.6667, 0.168], ["Si", 0.8333, 0.0, 0.168], ["Si", 0.6667, 0.1667, 0.168], ["Si", 0.8333, 0.5, 0.168], ["Si", 0.0, 0.8333, 0.168], ["Si", 0.0, 0.3333, 0.168], ["C", 1.0, 0.5, 0.1819], ["C", 0.1667, 0.8333, 0.1819], ["C", 0.0, 0.0, 0.1819], ["C", 0.1667, 0.3333, 0.1819], ["C", 0.3333, 0.6667, 0.1819], ["C", 0.3333, 0.1667, 0.1819], ["C", 0.5, 0.5, 0.1819], ["C", 0.6667, 0.8333, 0.1819], ["C", 0.5, 1.0, 0.1819], ["C", 0.6667, 0.3333, 0.1819], ["C", 0.8333, 0.6667, 0.1819], ["C", 0.8333, 0.1667, 0.1819], ["Si", 1.0, 0.5, 0.224], ["Si", 0.1667, 0.8333, 0.224], ["Si", 0.0, 0.0, 0.224], ["Si", 0.1667, 0.3333, 0.224], ["Si", 0.3333, 0.6667, 0.224], ["Si", 0.3333, 0.1667, 0.224], ["Si", 0.5, 0.5, 0.224], ["Si", 0.6667, 0.8333, 0.224], ["Si", 0.5, 1.0, 0.224], ["Si", 0.6667, 0.3333, 0.224], ["Si", 0.8333, 0.6667, 0.224], ["Si", 0.8333, 0.1667, 0.224], ["C", 0.1667, 0.6667, 0.2381], ["C", 0.3333, 0.0, 0.2381], ["C", 0.1667, 0.1667, 0.2381], ["C", 0.3333, 0.5, 0.2381], ["C", 0.5, 0.8333, 0.2381], ["C", 0.5, 0.3333, 0.2381], ["C", 0.6667, 0.6667, 0.2381], ["C", 0.8333, 0.0, 0.2381], ["C", 0.6667, 0.1667, 0.2381], ["C", 0.8333, 0.5, 0.2381], ["C", 0.0, 0.8333, 0.2381], ["C", 0.0, 0.3333, 0.2381], ["H", 0.1667, 0.6667, 0.2619], ["H", 0.3333, 0.0, 0.2619], ["H", 0.1667, 0.1667, 0.2619], ["H", 0.3333, 0.5, 0.2619], ["H", 0.5, 0.8333, 0.2619], ["H", 0.5, 0.3333, 0.2619], ["H", 0.6667, 0.6667, 0.2619], ["H", 0.8333, 0.0, 0.2619], ["H", 0.6667, 0.1667, 0.2619], ["H", 0.8333, 0.5, 0.2619], ["H", 0.0, 0.8333, 0.2619], ["H", 0.0, 0.3333, 0.2619], ["Ge", 0.521, 0.6544, 0.9391], ["Ge", 0.3743, 0.0767, 0.8889], ["O", 0.155, 0.4963, 0.7498], ["O", 0.1559, 0.6565, 0.6944], ["O", 0.1865, 0.2261, 0.913], ["O", 0.9914, 0.3471, 0.6913], ["O", 0.4825, 0.9089, 0.8315], ["O", 0.3073, 0.9909, 0.7957], ["O", 0.4791, 0.9728, 0.962], ["O", 0.6437, 0.1836, 0.8615], ["Ge", 0.5041, 0.8001, 0.8062], ["Ge", 0.8575, 0.3435, 0.9418], ["O", 0.4005, 0.7872, 0.7742], ["O", 0.8411, 0.1843, 0.9622], ["O", 0.5806, 0.3369, 0.8103], ["O", 0.4356, 0.4374, 0.8463], ["O", 0.4661, 0.6217, 0.8114], ["O", 0.3735, 0.6686, 0.9628], ["O", 0.6967, 0.1703, 0.7981], ["Mg", 0.5903, 0.9707, 0.8686], ["O", 0.755, 0.7325, 0.7482], ["Ge", 0.0224, 0.5313, 0.7625], ["O", 0.9782, 0.9807, 0.9631], ["O", 0.968, 0.3093, 0.9147], ["O", 0.9495, 0.1654, 0.7702], ["O", 0.0381, 0.8722, 0.6923], ["Mg", 0.7067, 0.3409, 0.7777], ["O", 0.6412, 0.1678, 0.6953], ["O", 0.349, 0.9111, 0.7321], ["Mg", 0.1479, 0.94, 0.8291], ["Ge", 0.1313, 0.832, 0.9267], ["O", 0.8325, 0.6981, 0.6434], ["O", 0.0201, 0.5126, 0.6447], ["O", 0.8261, 0.1665, 0.6457], ["O", 0.6746, 0.8157, 0.9637], ["O", 0.1547, 0.8496, 0.9651], ["Ge", 0.1536, 0.5107, 0.67], ["O", 0.4834, 0.2702, 0.8964], ["O", 0.1892, 0.3035, 0.8114], ["O", 0.7068, 0.8863, 0.8615], ["Mg", 0.9967, 0.1515, 0.9354], ["O", 0.1361, 0.3351, 0.6463], ["O", 0.5002, 0.6579, 0.7259], ["O", 0.3621, 0.1727, 0.7067], ["O", 0.8138, 0.0225, 0.6894], ["Mg", 0.1505, 0.3423, 0.7233], ["O", 0.6564, 0.8534, 0.6464], ["O", 0.9532, 0.7604, 0.9157], ["Ge", 0.0466, 0.562, 0.8304], ["O", 0.939, 0.476, 0.7987], ["O", 0.0325, 0.9861, 0.7976], ["O", 0.3986, 0.4803, 0.9206], ["Ge", 0.7059, 0.5528, 0.6686], ["O", 0.3228, 0.65, 0.6466], ["O", 0.5188, 0.5065, 0.9665], ["Mg", 0.6814, 0.858, 0.7235], ["O", 0.162, 0.3255, 0.9651], ["Mg", 0.8757, 0.702, 0.8576], ["Ge", 0.4087, 0.2498, 0.7415], ["Ge", 0.6053, 0.4882, 0.8291], ["O", 0.6929, 0.34, 0.9645], ["O", 0.8317, 0.6737, 0.9661], ["Ge", 0.6157, 0.582, 0.7284], ["O", 0.5205, 0.0229, 0.6462], ["O", 0.5128, 0.7827, 0.9148], ["O", 0.8759, 0.5725, 0.6853], ["Ge", 0.9799, 0.1861, 0.672], ["O", 0.231, 0.746, 0.9194], ["O", 0.1051, 0.7241, 0.7657], ["Mg", 0.1882, 0.0732, 0.6809], ["Mg", 0.8645, 0.8679, 0.6723], ["O", 0.2277, 0.0069, 0.9128], ["O", 0.3359, 0.1675, 0.6476], ["O", 0.9604, 0.4409, 0.8607], ["O", 0.3449, 0.2062, 0.9633], ["O", 0.5308, 0.1822, 0.7511], ["Ge", 0.0281, 0.3367, 0.8766], ["Ge", 0.0521, 0.7275, 0.6788], ["O", 0.3323, 0.0666, 0.8519], ["Mg", 0.3414, 0.3562, 0.884], ["Ge", 0.6547, 0.0098, 0.6689], ["Ge", 0.2987, 0.3203, 0.9427], ["O", 0.6972, 0.8984, 0.7945], ["O", 0.5336, 0.8929, 0.6977], ["Ge", 0.6659, 0.3302, 0.881], ["O", 0.61, 0.4403, 0.7004], ["O", 0.9529, 0.1626, 0.8629], ["Ge", 0.2867, 0.8648, 0.7698], ["O", 0.9989, 0.0308, 0.6462], ["O", 0.2338, 0.224, 0.7549], ["Mg", 0.4793, 0.6505, 0.6754], ["O", 0.6946, 0.6983, 0.6905], ["O", 0.7499, 0.6574, 0.8198], ["O", 0.0983, 0.1764, 0.6974], ["O", 0.1548, 0.8216, 0.646], ["Ge", 0.7631, 0.0775, 0.7797], ["O", 0.2139, 0.4253, 0.8669], ["O", 0.2167, 0.5868, 0.8218], ["Mg", 0.8244, 0.8058, 0.7884], ["Ge", 0.4142, 0.8545, 0.9306], ["Mg", 0.3176, 0.6653, 0.7268], ["Ge", 0.1057, 0.1636, 0.7852], ["Mg", 0.8265, 0.3799, 0.7024], ["O", 0.5262, 0.4301, 0.754], ["Ge", 0.2982, 0.4762, 0.8281], ["O", 0.6722, 0.3728, 0.6474], ["O", 0.8542, 0.4315, 0.7448], ["O", 0.6812, 0.6652, 0.9213], ["Mg", 0.5074, 0.236, 0.6746], ["Mg", 0.5008, 0.1126, 0.8214], ["O", 0.2814, 0.5056, 0.6947], ["Ge", 0.8811, 0.9785, 0.873], ["O", 0.9877, 0.9126, 0.8594], ["O", 0.4753, 0.9948, 0.9017], ["O", 0.0527, 0.7217, 0.8394], ["O", 0.8725, 0.9701, 0.9135], ["Ge", 0.5364, 0.0433, 0.7252], ["O", 0.7743, 0.4022, 0.9137], ["O", 0.5297, 0.5251, 0.6474], ["O", 0.7071, 0.494, 0.8637], ["Ge", 0.8423, 0.8186, 0.9379], ["O", 0.9888, 0.4922, 0.9627], ["O", 0.6738, 0.0218, 0.7446], ["Mg", 0.6894, 0.5013, 0.9414]]}, "structure_after_r2scan": {"lattice_angstrom": [[9.228, 5.328, 0.0], [-9.228, 5.328, 0.0], [0.0, 0.0, 44.955]], "sites_fractional": [["Si", 0.0021, 0.5023, 0.6086], ["Si", 0.1628, 0.8299, 0.6103], ["Si", 0.9997, 0.0064, 0.6091], ["Si", 0.1621, 0.3331, 0.6093], ["Si", 0.3293, 0.6646, 0.6098], ["Si", 0.3322, 0.1665, 0.6112], ["Si", 0.5024, 0.5025, 0.6102], ["Si", 0.6632, 0.8368, 0.6089], ["Si", 0.5002, 0.0027, 0.6099], ["Si", 0.667, 0.3411, 0.6105], ["Si", 0.8329, 0.6733, 0.6073], ["Si", 0.8312, 0.1686, 0.6081], ["C", 0.1665, 0.6678, 0.5949], ["C", 0.3314, 0.9991, 0.5969], ["C", 0.1674, 0.1695, 0.596], ["C", 0.3327, 0.4992, 0.5964], ["C", 0.4961, 0.8339, 0.5959], ["C", 0.4988, 0.3345, 0.5962], ["C", 0.6645, 0.6702, 0.5949], ["C", 0.8314, 0.0018, 0.595], ["C", 0.6659, 0.1719, 0.5962], ["C", 0.8344, 0.5043, 0.596], ["C", 0.001, 0.8388, 0.5956], ["C", 0.9975, 0.3338, 0.5947], ["Si", 0.1671, 0.6671, 0.5535], ["Si", 0.3329, 0.9994, 0.5543], ["Si", 0.1672, 0.1673, 0.5539], ["Si", 0.3333, 0.4993, 0.554], ["Si", 0.4987, 0.8331, 0.5538], ["Si", 0.4994, 0.3332, 0.5541], ["Si", 0.6658, 0.6673, 0.5533], ["Si", 0.833, 1.0, 0.5533], ["Si", 0.6664, 0.168, 0.5538], ["Si", 0.8334, 0.5002, 0.5537], ["Si", 0.0006, 0.8347, 0.5536], ["Si", 0.9994, 0.3332, 0.5532], ["C", 0.1667, 0.5, 0.5397], ["C", 0.3333, 0.8333, 0.5397], ["C", 0.1667, 1.0, 0.5397], ["C", 0.3333, 0.3333, 0.5397], ["C", 0.5, 0.6667, 0.5397], ["C", 0.5, 0.1667, 0.5397], ["C", 0.6667, 0.5, 0.5397], ["C", 0.8333, 0.8333, 0.5397], ["C", 0.6667, 1.0, 0.5397], ["C", 0.8333, 0.3333, 0.5397], ["C", 0.0, 0.6667, 0.5397], ["C", 0.0, 0.1667, 0.5397], ["Si", 0.1667, 0.5, 0.4976], ["Si", 0.3333, 0.8333, 0.4976], ["Si", 0.1667, 1.0, 0.4976], ["Si", 0.3333, 0.3333, 0.4976], ["Si", 0.5, 0.6667, 0.4976], ["Si", 0.5, 0.1667, 0.4976], ["Si", 0.6667, 0.5, 0.4976], ["Si", 0.8333, 0.8333, 0.4976], ["Si", 0.6667, 1.0, 0.4976], ["Si", 0.8333, 0.3333, 0.4976], ["Si", 0.0, 0.6667, 0.4976], ["Si", 0.0, 0.1667, 0.4976], ["C", 0.1667, 0.6667, 0.4836], ["C", 0.3333, 0.0, 0.4836], ["C", 0.1667, 0.1667, 0.4836], ["C", 0.3333, 0.5, 0.4836], ["C", 0.5, 0.8333, 0.4836], ["C", 0.5, 0.3333, 0.4836], ["C", 0.6667, 0.6667, 0.4836], ["C", 0.8333, 0.0, 0.4836], ["C", 0.6667, 0.1667, 0.4836], ["C", 0.8333, 0.5, 0.4836], ["C", 0.0, 0.8333, 0.4836], ["C", 0.0, 0.3333, 0.4836], ["Si", 0.1667, 0.6667, 0.4416], ["Si", 0.3333, 0.0, 0.4416], ["Si", 0.1667, 0.1667, 0.4416], ["Si", 0.3333, 0.5, 0.4416], ["Si", 0.5, 0.8333, 0.4416], ["Si", 0.5, 0.3333, 0.4416], ["Si", 0.6667, 0.6667, 0.4416], ["Si", 0.8333, 0.0, 0.4416], ["Si", 0.6667, 0.1667, 0.4416], ["Si", 0.8333, 0.5, 0.4416], ["Si", 0.0, 0.8333, 0.4416], ["Si", 0.0, 0.3333, 0.4416], ["C", 1.0, 0.5, 0.4277], ["C", 0.1667, 0.8333, 0.4277], ["C", 0.0, 0.0, 0.4277], ["C", 0.1667, 0.3333, 0.4277], ["C", 0.3333, 0.6667, 0.4277], ["C", 0.3333, 0.1667, 0.4277], ["C", 0.5, 0.5, 0.4277], ["C", 0.6667, 0.8333, 0.4277], ["C", 0.5, 1.0, 0.4277], ["C", 0.6667, 0.3333, 0.4277], ["C", 0.8333, 0.6667, 0.4277], ["C", 0.8333, 0.1667, 0.4277], ["Si", 1.0, 0.5, 0.3856], ["Si", 0.1667, 0.8333, 0.3856], ["Si", 0.0, 0.0, 0.3856], ["Si", 0.1667, 0.3333, 0.3856], ["Si", 0.3333, 0.6667, 0.3856], ["Si", 0.3333, 0.1667, 0.3856], ["Si", 0.5, 0.5, 0.3856], ["Si", 0.6667, 0.8333, 0.3856], ["Si", 0.5, 1.0, 0.3856], ["Si", 0.6667, 0.3333, 0.3856], ["Si", 0.8333, 0.6667, 0.3856], ["Si", 0.8333, 0.1667, 0.3856], ["C", 0.1667, 0.6667, 0.3715], ["C", 0.3333, 0.0, 0.3715], ["C", 0.1667, 0.1667, 0.3715], ["C", 0.3333, 0.5, 0.3715], ["C", 0.5, 0.8333, 0.3715], ["C", 0.5, 0.3333, 0.3715], ["C", 0.6667, 0.6667, 0.3715], ["C", 0.8333, 0.0, 0.3715], ["C", 0.6667, 0.1667, 0.3715], ["C", 0.8333, 0.5, 0.3715], ["C", 0.0, 0.8333, 0.3715], ["C", 0.0, 0.3333, 0.3715], ["H", 0.1667, 0.6667, 0.3477], ["H", 0.3333, 0.0, 0.3477], ["H", 0.1667, 0.1667, 0.3477], ["H", 0.3333, 0.5, 0.3477], ["H", 0.5, 0.8333, 0.3477], ["H", 0.5, 0.3333, 0.3477], ["H", 0.6667, 0.6667, 0.3477], ["H", 0.8333, 0.0, 0.3477], ["H", 0.6667, 0.1667, 0.3477], ["H", 0.8333, 0.5, 0.3477], ["H", 0.0, 0.8333, 0.3477], ["H", 0.0, 0.3333, 0.3477], ["Si", 0.9993, 0.4974, 0.9991], ["Si", 0.1649, 0.8337, 0.0003], ["Si", 0.9968, 0.992, 0.9998], ["Si", 0.1652, 0.3293, 0.0014], ["Si", 0.3402, 0.6637, 0.9988], ["Si", 0.3356, 0.1701, 0.9995], ["Si", 0.5058, 0.4997, 0.0026], ["Si", 0.6684, 0.828, 0.9999], ["Si", 0.495, 0.9901, 0.9982], ["Si", 0.671, 0.33, 0.0006], ["Si", 0.8339, 0.665, 0.0024], ["Si", 0.8323, 0.1645, 0.9997], ["C", 0.1698, 0.6652, 0.0116], ["C", 0.3345, 0.0008, 0.0129], ["C", 0.1648, 0.1617, 0.0137], ["C", 0.3342, 0.4964, 0.014], ["C", 0.502, 0.8301, 0.0137], ["C", 0.504, 0.3315, 0.0143], ["C", 0.6685, 0.6661, 0.016], ["C", 0.833, 0.9983, 0.0131], ["C", 0.6637, 0.1595, 0.013], ["C", 0.8354, 0.4981, 0.0146], ["C", 0.9998, 0.831, 0.0153], ["C", 0.9992, 0.3314, 0.0138], ["Si", 0.1672, 0.6661, 0.0551], ["Si", 0.3339, 0.0007, 0.0554], ["Si", 0.166, 0.165, 0.0559], ["Si", 0.3334, 0.4998, 0.0561], ["Si", 0.5006, 0.8329, 0.0557], ["Si", 0.501, 0.3327, 0.0562], ["Si", 0.6669, 0.6669, 0.0569], ["Si", 0.8329, 0.9997, 0.0557], ["Si", 0.6656, 0.1646, 0.0555], ["Si", 0.8338, 0.4997, 0.0562], ["Si", 0.0, 0.8333, 0.0565], ["Si", 0.9995, 0.333, 0.0559], ["C", 0.1667, 0.5, 0.0699], ["C", 0.3333, 0.8333, 0.0699], ["C", 0.1667, 1.0, 0.0699], ["C", 0.3333, 0.3333, 0.0699], ["C", 0.5, 0.6667, 0.0699], ["C", 0.5, 0.1667, 0.0699], ["C", 0.6667, 0.5, 0.0699], ["C", 0.8333, 0.8333, 0.0699], ["C", 0.6667, 1.0, 0.0699], ["C", 0.8333, 0.3333, 0.0699], ["C", 0.0, 0.6667, 0.0699], ["C", 0.0, 0.1667, 0.0699], ["Si", 0.1667, 0.5, 0.112], ["Si", 0.3333, 0.8333, 0.112], ["Si", 0.1667, 1.0, 0.112], ["Si", 0.3333, 0.3333, 0.112], ["Si", 0.5, 0.6667, 0.112], ["Si", 0.5, 0.1667, 0.112], ["Si", 0.6667, 0.5, 0.112], ["Si", 0.8333, 0.8333, 0.112], ["Si", 0.6667, 1.0, 0.112], ["Si", 0.8333, 0.3333, 0.112], ["Si", 0.0, 0.6667, 0.112], ["Si", 0.0, 0.1667, 0.112], ["C", 0.1667, 0.6667, 0.126], ["C", 0.3333, 0.0, 0.126], ["C", 0.1667, 0.1667, 0.126], ["C", 0.3333, 0.5, 0.126], ["C", 0.5, 0.8333, 0.126], ["C", 0.5, 0.3333, 0.126], ["C", 0.6667, 0.6667, 0.126], ["C", 0.8333, 0.0, 0.126], ["C", 0.6667, 0.1667, 0.126], ["C", 0.8333, 0.5, 0.126], ["C", 0.0, 0.8333, 0.126], ["C", 0.0, 0.3333, 0.126], ["Si", 0.1667, 0.6667, 0.168], ["Si", 0.3333, 0.0, 0.168], ["Si", 0.1667, 0.1667, 0.168], ["Si", 0.3333, 0.5, 0.168], ["Si", 0.5, 0.8333, 0.168], ["Si", 0.5, 0.3333, 0.168], ["Si", 0.6667, 0.6667, 0.168], ["Si", 0.8333, 0.0, 0.168], ["Si", 0.6667, 0.1667, 0.168], ["Si", 0.8333, 0.5, 0.168], ["Si", 0.0, 0.8333, 0.168], ["Si", 0.0, 0.3333, 0.168], ["C", 1.0, 0.5, 0.1819], ["C", 0.1667, 0.8333, 0.1819], ["C", 0.0, 0.0, 0.1819], ["C", 0.1667, 0.3333, 0.1819], ["C", 0.3333, 0.6667, 0.1819], ["C", 0.3333, 0.1667, 0.1819], ["C", 0.5, 0.5, 0.1819], ["C", 0.6667, 0.8333, 0.1819], ["C", 0.5, 1.0, 0.1819], ["C", 0.6667, 0.3333, 0.1819], ["C", 0.8333, 0.6667, 0.1819], ["C", 0.8333, 0.1667, 0.1819], ["Si", 1.0, 0.5, 0.224], ["Si", 0.1667, 0.8333, 0.224], ["Si", 0.0, 0.0, 0.224], ["Si", 0.1667, 0.3333, 0.224], ["Si", 0.3333, 0.6667, 0.224], ["Si", 0.3333, 0.1667, 0.224], ["Si", 0.5, 0.5, 0.224], ["Si", 0.6667, 0.8333, 0.224], ["Si", 0.5, 1.0, 0.224], ["Si", 0.6667, 0.3333, 0.224], ["Si", 0.8333, 0.6667, 0.224], ["Si", 0.8333, 0.1667, 0.224], ["C", 0.1667, 0.6667, 0.2381], ["C", 0.3333, 0.0, 0.2381], ["C", 0.1667, 0.1667, 0.2381], ["C", 0.3333, 0.5, 0.2381], ["C", 0.5, 0.8333, 0.2381], ["C", 0.5, 0.3333, 0.2381], ["C", 0.6667, 0.6667, 0.2381], ["C", 0.8333, 0.0, 0.2381], ["C", 0.6667, 0.1667, 0.2381], ["C", 0.8333, 0.5, 0.2381], ["C", 0.0, 0.8333, 0.2381], ["C", 0.0, 0.3333, 0.2381], ["H", 0.1667, 0.6667, 0.2619], ["H", 0.3333, 0.0, 0.2619], ["H", 0.1667, 0.1667, 0.2619], ["H", 0.3333, 0.5, 0.2619], ["H", 0.5, 0.8333, 0.2619], ["H", 0.5, 0.3333, 0.2619], ["H", 0.6667, 0.6667, 0.2619], ["H", 0.8333, 0.0, 0.2619], ["H", 0.6667, 0.1667, 0.2619], ["H", 0.8333, 0.5, 0.2619], ["H", 0.0, 0.8333, 0.2619], ["H", 0.0, 0.3333, 0.2619], ["Ge", 0.5208, 0.6412, 0.9384], ["Ge", 0.3695, 0.0524, 0.8887], ["O", 0.1477, 0.4739, 0.749], ["O", 0.1461, 0.6421, 0.6941], ["O", 0.18, 0.2114, 0.9131], ["O", 0.9921, 0.3355, 0.6905], ["O", 0.4766, 0.8747, 0.8326], ["O", 0.3023, 0.9626, 0.7958], ["O", 0.4779, 0.9655, 0.962], ["O", 0.6378, 0.1525, 0.8628], ["Ge", 0.496, 0.7675, 0.8065], ["Ge", 0.8571, 0.3337, 0.9417], ["O", 0.3906, 0.7571, 0.7751], ["O", 0.8392, 0.1763, 0.9623], ["O", 0.5738, 0.3008, 0.8099], ["O", 0.4246, 0.4003, 0.8449], ["O", 0.4547, 0.5879, 0.8109], ["O", 0.3724, 0.6678, 0.9623], ["O", 0.69, 0.1359, 0.7981], ["Mg", 0.5764, 0.9271, 0.8714], ["O", 0.7502, 0.6957, 0.7479], ["Ge", 0.0129, 0.5061, 0.7614], ["O", 0.9766, 0.9746, 0.9632], ["O", 0.9643, 0.2939, 0.9144], ["O", 0.9408, 0.1268, 0.7701], ["O", 0.0283, 0.8575, 0.6922], ["Mg", 0.7027, 0.3074, 0.7777], ["O", 0.6409, 0.1473, 0.6955], ["O", 0.3471, 0.8789, 0.7323], ["Mg", 0.1425, 0.909, 0.8292], ["Ge", 0.1273, 0.8196, 0.9272], ["O", 0.8283, 0.6869, 0.6435], ["O", 0.0169, 0.5059, 0.6447], ["O", 0.8255, 0.1587, 0.6455], ["O", 0.674, 0.809, 0.9631], ["O", 0.1576, 0.8498, 0.9652], ["Ge", 0.1518, 0.503, 0.6695], ["O", 0.4777, 0.2463, 0.8955], ["O", 0.1808, 0.2703, 0.8099], ["O", 0.7033, 0.8565, 0.8612], ["Mg", 0.9903, 0.1379, 0.9355], ["O", 0.1354, 0.3292, 0.6458], ["O", 0.494, 0.6343, 0.729], ["O", 0.3595, 0.1403, 0.7061], ["O", 0.8168, 0.0143, 0.6887], ["Mg", 0.1497, 0.3316, 0.7213], ["O", 0.6573, 0.8478, 0.6456], ["O", 0.9489, 0.7467, 0.917], ["Ge", 0.0357, 0.5292, 0.829], ["O", 0.9272, 0.4453, 0.7972], ["O", 0.0239, 0.9494, 0.7976], ["O", 0.3967, 0.4659, 0.9199], ["Ge", 0.6965, 0.542, 0.6688], ["O", 0.3195, 0.6444, 0.6462], ["O", 0.5189, 0.5038, 0.9662], ["Mg", 0.6781, 0.8275, 0.7229], ["O", 0.161, 0.3211, 0.9647], ["Mg", 0.8639, 0.6724, 0.8553], ["Ge", 0.3994, 0.2128, 0.7415], ["Ge", 0.5953, 0.4517, 0.8282], ["O", 0.6935, 0.3353, 0.9643], ["O", 0.8297, 0.6667, 0.9663], ["Ge", 0.6006, 0.5499, 0.73], ["O", 0.5211, 0.0172, 0.6464], ["O", 0.5056, 0.7662, 0.9142], ["O", 0.865, 0.5577, 0.6855], ["Ge", 0.9817, 0.1751, 0.6712], ["O", 0.2224, 0.7286, 0.9207], ["O", 0.0969, 0.6985, 0.765], ["Mg", 0.1844, 0.0555, 0.6798], ["Mg", 0.8583, 0.8562, 0.6713], ["O", 0.2191, 0.9904, 0.9114], ["O", 0.3332, 0.1595, 0.6471], ["O", 0.9502, 0.4091, 0.8593], ["O", 0.3439, 0.2, 0.9632], ["O", 0.5262, 0.1512, 0.7508], ["Ge", 0.0223, 0.3113, 0.8763], ["Ge", 0.0419, 0.7127, 0.6785], ["O", 0.3276, 0.035, 0.8517], ["Mg", 0.3388, 0.3345, 0.8838], ["Ge", 0.6568, 0.001, 0.6687], ["Ge", 0.2928, 0.3083, 0.9424], ["O", 0.6869, 0.8614, 0.7938], ["O", 0.5346, 0.8727, 0.6965], ["Ge", 0.6609, 0.3027, 0.8809], ["O", 0.5954, 0.4256, 0.6999], ["O", 0.9503, 0.1372, 0.8628], ["Ge", 0.2796, 0.8363, 0.7699], ["O", 0.9977, 0.0226, 0.6458], ["O", 0.2237, 0.1787, 0.7546], ["Mg", 0.478, 0.6465, 0.6742], ["O", 0.6855, 0.6894, 0.6897], ["O", 0.7376, 0.6208, 0.8181], ["O", 0.1038, 0.168, 0.6961], ["O", 0.1498, 0.8154, 0.6464], ["Ge", 0.7553, 0.0419, 0.7799], ["O", 0.2081, 0.3993, 0.8661], ["O", 0.202, 0.5479, 0.8196], ["Mg", 0.8181, 0.7717, 0.7877], ["Ge", 0.4057, 0.8326, 0.9328], ["Mg", 0.3156, 0.6479, 0.7278], ["Ge", 0.0977, 0.1261, 0.7848], ["Mg", 0.8248, 0.364, 0.7008], ["O", 0.5079, 0.3937, 0.754], ["Ge", 0.2878, 0.442, 0.827], ["O", 0.6661, 0.3625, 0.6474], ["O", 0.8452, 0.4053, 0.7436], ["O", 0.6806, 0.6546, 0.9209], ["Mg", 0.5032, 0.2124, 0.6735], ["Mg", 0.4974, 0.0792, 0.8223], ["O", 0.2824, 0.5013, 0.694], ["Ge", 0.8776, 0.9529, 0.8728], ["O", 0.9807, 0.8824, 0.8592], ["O", 0.4651, 0.9692, 0.9026], ["O", 0.0413, 0.6892, 0.8375], ["O", 0.8689, 0.9557, 0.9133], ["Ge", 0.5339, 0.0156, 0.725], ["O", 0.7712, 0.3853, 0.9132], ["O", 0.5261, 0.5183, 0.6467], ["O", 0.6989, 0.4639, 0.8628], ["Ge", 0.8402, 0.8089, 0.9385], ["O", 0.9874, 0.4852, 0.9623], ["O", 0.6694, 0.9911, 0.7444], ["Mg", 0.6946, 0.4943, 0.9406]]}, "definitions": "The barrier for holes is the channel's valence edge less the insulator's, and that for electrons is the insulator's conduction edge less the channel's. By our own rule, the glass's valence edge passes over one filled level for every 20 anions, which in oxides usually puts it 0.2 to 0.7 eV under the highest, and with nitrogen can put it further. Its conduction edge passes over up to as many empty levels that are spread over fewer than ten atoms.", "run_times": ["r²SCAN and HSE06 on the channel's crystal (8 atoms): 8 s on 16 vCPUs (Intel Xeon).", "melt, quench and vibrations of the glass with PET-MAD, 6 runs (117 atoms): 1,031 to 1,097 s each on 4 vCPUs (Intel Xeon).", "r²SCAN relaxation of the glass in the DFT code, 6 runs (117 atoms): 153 to 381 s each on 16 vCPUs (AMD EPYC, Intel Xeon).", "levels of the glass in the DFT code, once with HSE06 and twice with dielectric-dependent PBE0, 6 runs (117 atoms): 289 to 491 s each on 16 vCPUs (AMD EPYC).", "melt and quench of the insulator on the channel with PET-MAD, 10 runs (292 atoms): 1,388 to 2,058 s each on 16 vCPUs (AMD EPYC).", "r²SCAN relaxation of the stack in the DFT code, 10 runs (388 atoms): 175 to 1,020 s each on 16 vCPUs (AMD EPYC, Intel Xeon)."]}